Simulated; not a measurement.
{"formula": "Sr2CaNi7B2", "space_group": "R-3m", "property": "Bader charges", "method": {"name": "r²SCAN, with Bader's analysis of the density", "program": "our DFT code", "known_error": "In our tests on over 100 crystals, our DFT code's and VASP's mean charges of an element differed by 0.01 e in the median, and by about 0.3 e at most, in perchlorates, where our DFT code's match a calculation with all the electrons."}, "notes": ["Sites are numbered by element in the order of the structure's list, and are given only where an element's atoms differ by 0.05 e or more.", "A Bader charge is not an oxidation state: in a salt it's usually smaller, and in an alloy it also counts how the atoms share the space.", "Our own script averages the atoms' charges, and gives any maximum of the density on a bond between two like atoms of a non-metal or metalloid to those atoms.", "Electrons between the atoms, as in an electride, count as an atom's unless the density has a maximum there."], "structure": {"cell": {"a": 5.181, "c": 21.667}, "sites": [["Sr", "6c", 0, 0, 0.1437], ["Ca", "3a", 0, 0, 0], ["Ni", "3b", 0, 0, 0.5], ["Ni", "18h", 0.1611, 0.8389, 0.3951], ["B", "6c", 0, 0, 0.3297]], "relaxed_in": "r²SCAN", "starting_structure": "a calculated one, made by putting other elements into a structure from the Materials Project or the Crystallography Open Database and relaxing it with the learned potential PET-OMat"}, "values": {"mean_charges_e": {"Sr": 1.18, "Ca": 1.33, "Ni": -0.43, "B": -0.32}, "charges_of_unlike_sites_e": {"Ni1": -0.66, "Ni2": -0.4}, "mean_basin_volumes_Å3": {"Sr": 17.0, "Ca": 11.8, "Ni": 15.1, "B": 8.2}}, "ground_state": {"method": "r²SCAN", "program": "our DFT code", "energy_above_hull_meV_per_atom": 22, "magnetic_order": "none"}, "run_times": {"this_property": ["Our DFT code, r²SCAN single point with Bader charges (12 atoms, 675 k-points): 58 s on 4 vCPUs (AMD EPYC)."]}}